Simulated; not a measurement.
{"formula": "KSi2P3", "space_group": "C2/c", "property": "refractive index and optical absorption", "method": {"name": "r²SCAN by independent particles, moved to HSE06's gap, without excitons, local fields, phonons or spin–orbit coupling", "program": "dft", "known_error": "In our tests on 54 crystals with direct gaps over 1.2 eV, it missed the refractive index measured below the gap by 3% on average, while Abbe numbers were about a quarter too high, and absorption near the edge was often only half the measured."}, "notes": ["The onsets share the error of HSE06's gap. In our tests on 150 semiconductors to which it gave 1 to 4 eV, HSE06 missed the measured gap by 0.3 eV on average, and was up to about 1 eV too narrow in ionic ones.", "The remaining notes are on the crystal's structure and ground state.", "The gap in r²SCAN is typically 20 to 30% too narrow, by our tests."], "caution": "Some of these results are doubtful; see the notes after them.", "values": {"refractive_index_at_long_wavelengths": 2.74, "electronic_permittivity": 7.51, "refractive_index_at_589_nm": 3.03, "refractive_index_at_589_nm_by_polarisation": {"perpendicular to the ab plane": 3.01, "along b": 3.04, "along a": 3.04}, "birefringence_at_long_wavelengths": 0.016, "birefringence_at_589_nm": 0.03, "abbe_number": null, "onset_of_direct_absorption_at_1_per_μm_eV": 2.49, "onset_above_band_gap_eV": 0.81, "onset_of_direct_absorption_at_10_per_μm_eV": 2.89, "direct_absorption_at_589_nm_per_μm": 0.14, "efficiency_of_an_ideal_solar_cell_0.5_μm_thick_by_direct_absorption_percent": 10.3}, "structure": {"cell": {"a": 10.17, "b": 10.169, "c": 21.15, "beta": 96.91}, "sites": [["K", "8f", 0.0791, 0.1877, 0.0678], ["K", "8f", 0.1703, 0.4371, 0.432], ["Si", "4e", 0, 0.0605, 0.25], ["Si", "4e", 0, 0.5643, 0.25], ["Si", "8f", 0.0311, 0.1876, 0.874], ["Si", "8f", 0.2191, 0.4376, 0.6265], ["Si", "8f", 0.2481, 0.1876, 0.75], ["P", "8f", 0.0786, 0.3129, 0.5637], ["P", "8f", 0.1019, 0.4306, 0.185], ["P", "8f", 0.1155, 0.0554, 0.6838], ["P", "8f", 0.1345, 0.1942, 0.3151], ["P", "8f", 0.1487, 0.3197, 0.8162], ["P", "8f", 0.1719, 0.0624, 0.9364]], "relaxed_in": "r²SCAN", "starting_structure": "a measured one from the Crystallography Open Database"}, "ground_state": {"method": "r²SCAN", "program": "dft", "energy_above_hull_meV_per_atom": 0, "magnetic_order": "none"}, "notes_on_the_results": {"notes": ["Every transition is moved up by 0.45 eV, which makes the least direct gap 1.77 eV, as in HSE06. The band gap in HSE06 is 1.68 eV, and without phonons nothing is absorbed between the two.", "The transition across r²SCAN's least direct gap, at Γ, is weak: its Kane energy 2|p|²/m is 0.03 eV, as a mean over polarisations. Several states lie at each end, and the Kane energy is summed over those at one end. The first transition at that point whose mean Kane energy is 1 eV or more lies 0.82 eV higher.", "Direct absorption that is under 1 per μm, but can still matter in a thick piece, begins at the least direct gap of 1.77 eV.", "The polarisations' onsets lie close together: their spread, from where one reaches 1 per μm to where all do, is 0.06 eV.", "Up to 9 eV, the mean ε₂, smoothed by 0.1 eV, has peaks of 5.6 at 3.5 eV and 20 at 5.1 eV.", "Light of 589 nm lies above the direct gap, so the index there is the real part of a complex one, which we haven't tested and which can change fast with the wavelength. The mean index rises by 0.3666 from 656 to 486 nm, for an Abbe number of 5.5, which doesn't count, since the crystal absorbs at or near those wavelengths.", "Sunlight (AM1.5G) offers 23.1 mA/cm² above the band gap of 1.68 eV, of which a film 500 nm thick on a mirror, with no reflection at its front, absorbs 8.3 by direct transitions. With only the radiative loss of a perfect absorber with that gap, a film's efficiency would be 10.3%."]}, "run_times": {"this_property": ["HSE06 single point with band energies (48 atoms, 9 k-points, bands at 6 k-points): 98 s on 32 vCPUs (AMD EPYC).", "r²SCAN single point with independent-particle optics, 2 runs (48 atoms, 16 k-points): 26 s (1 k-point for the optics, 69 empty bands) and 13 min (201 empty bands, k·p interpolation between the k-points) on 16 vCPUs (AMD EPYC).", "Together these used 4.6 vCPU-hours."]}}